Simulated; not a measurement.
{"series": "Ions by the loss of H from SOₙH, in the gas", "what_changes": "the number of O ligands, n", "about": "These values are gathered from the members' own records, and the series may have further members that aren't given here. A pair of members is compared in the methods that have both. The methods disagree on it if two put it in opposite orders, each by more than any stated margin, and it's otherwise too close to tell if one is within that margin. Signs are counted likewise. A percentage is null where the mean size is within the margin. Agreement between methods doesn't show that they're right.", "quantities": [{"quantity": "the threshold at 0 K of dissociative attachment, with the electron on what is lost, in eV", "methods_and_checks": ["A threshold is the least energy that an electron has to bring for the parts at rest, with no barrier or resonance calculated, and a negative one means that the step gives out energy. Single points in PySCF, in a triple-zeta basis with diffuse functions (quadruple zeta for CCSD(T)), on ωB97X-D3(BJ) structures, with a shared spin–orbit shift and, unless the value is vertical, zero-point energy. A member may never have been made. Each ion has the lowest form that any start reached. Other isomers weren't searched for, and may lie lower. Thresholds of attachment aren't checked against measurements."], "members": [{"member": "e⁻ + SH → S + H⁻", "ωB97M-V": 2.91, "PBE0-D3(BJ)": 3.02, "r²SCAN-D4": 3.0, "B2GP-PLYP-D3(BJ)": 3.02, "CCSD(T)": 2.87}, {"member": "e⁻ + S(O)H → SO + H⁻", "ωB97M-V": 1.74, "PBE0-D3(BJ)": 1.85, "r²SCAN-D4": 1.73, "B2GP-PLYP-D3(BJ)": 1.83, "CCSD(T)": 1.73}, {"member": "e⁻ + HSO2 → SO2 + H⁻", "ωB97M-V": -0.05, "PBE0-D3(BJ)": 0.36, "r²SCAN-D4": 0.33, "B2GP-PLYP-D3(BJ)": 0.19, "CCSD(T)": -0.04}], "agreement": {"margin": 0.05, "all methods": {"on_each_member's_sign": {"agree": 2, "disagree": 0, "too_close_to_tell": 1}, "on_each_pair's_order": {"agree": 3, "disagree": 0}}, "PBE0-D3(BJ) against ωB97M-V": {"on_each_member's_sign": {"agree": 2, "disagree": 0, "too_close_to_tell": 1}, "on_each_pair's_order": {"agree": 3, "disagree": 0}, "mean_difference": 0.21, "mean_absolute_difference_as_percent_of_the_mean_size": 13.4, "mean_absolute_difference_in_changes_between_members_as_percent_of_their_mean_size": 10.1}, "r²SCAN-D4 against ωB97M-V": {"on_each_member's_sign": {"agree": 2, "disagree": 0, "too_close_to_tell": 1}, "on_each_pair's_order": {"agree": 3, "disagree": 0}, "mean_difference": 0.153, "mean_absolute_difference_as_percent_of_the_mean_size": 10.2, "mean_absolute_difference_in_changes_between_members_as_percent_of_their_mean_size": 13.2}, "B2GP-PLYP-D3(BJ) against ωB97M-V": {"on_each_member's_sign": {"agree": 2, "disagree": 0, "too_close_to_tell": 1}, "on_each_pair's_order": {"agree": 3, "disagree": 0}, "mean_difference": 0.147, "mean_absolute_difference_as_percent_of_the_mean_size": 9.4, "mean_absolute_difference_in_changes_between_members_as_percent_of_their_mean_size": 5.1}, "CCSD(T) against ωB97M-V": {"on_each_member's_sign": {"agree": 2, "disagree": 0, "too_close_to_tell": 1}, "on_each_pair's_order": {"agree": 3, "disagree": 0}, "mean_difference": -0.0133, "mean_absolute_difference_as_percent_of_the_mean_size": 1.3, "mean_absolute_difference_in_changes_between_members_as_percent_of_their_mean_size": 1.7}}}, {"quantity": "the threshold at 0 K of dissociative ionisation, in eV", "methods_and_checks": ["A threshold is the least energy that an electron has to bring for the parts at rest, with no barrier or resonance calculated, and a negative one means that the step gives out energy. Single points in PySCF, in a triple-zeta basis with diffuse functions (quadruple zeta for CCSD(T)), on ωB97X-D3(BJ) structures, with a shared spin–orbit shift and, unless the value is vertical, zero-point energy. A member may never have been made. Each ion has the lowest form that any start reached. Other isomers weren't searched for, and may lie lower. The check that follows covers only the members that are marked as within it. On 16 measured thresholds of dissociative ionisation (of halomethanes, three hydrides and three carbonyls), ωB97M-V is off by a mean of 0.25 eV (2.1%), which passes the limit of 3% that was set beforehand, as do its trends."], "members": [{"member": "e⁻ + SH → S⁺ + H + 2 e⁻", "ωB97M-V": 14.06, "PBE0-D3(BJ)": 14.0, "r²SCAN-D4": 14.05, "B2GP-PLYP-D3(BJ)": 13.79, "CCSD(T)": 13.84}, {"member": "e⁻ + S(O)H → SO⁺ + H + 2 e⁻", "ωB97M-V": 12.8, "PBE0-D3(BJ)": 12.97, "r²SCAN-D4": 12.99, "B2GP-PLYP-D3(BJ)": 12.65, "CCSD(T)": 12.71}, {"member": "e⁻ + HSO2 → SO2⁺ + H + 2 e⁻", "ωB97M-V": 13.09, "PBE0-D3(BJ)": 13.15, "r²SCAN-D4": 13.03, "B2GP-PLYP-D3(BJ)": 12.94, "CCSD(T)": 12.99}], "agreement": {"margin": 0.05, "all methods": {"on_each_member's_sign": {"agree": 3, "disagree": 0}, "on_each_pair's_order": {"agree": 2, "disagree": 0, "too_close_to_tell": 1}}, "PBE0-D3(BJ) against ωB97M-V": {"on_each_member's_sign": {"agree": 3, "disagree": 0}, "on_each_pair's_order": {"agree": 3, "disagree": 0}, "mean_difference": 0.0567, "mean_absolute_difference_as_percent_of_the_mean_size": 0.7, "mean_absolute_difference_in_changes_between_members_as_percent_of_their_mean_size": 18.3}, "r²SCAN-D4 against ωB97M-V": {"on_each_member's_sign": {"agree": 3, "disagree": 0}, "on_each_pair's_order": {"agree": 2, "disagree": 0, "too_close_to_tell": 1}, "mean_difference": 0.04, "mean_absolute_difference_as_percent_of_the_mean_size": 0.7, "mean_absolute_difference_in_changes_between_members_as_percent_of_their_mean_size": 19.8}, "B2GP-PLYP-D3(BJ) against ωB97M-V": {"on_each_member's_sign": {"agree": 3, "disagree": 0}, "on_each_pair's_order": {"agree": 3, "disagree": 0}, "mean_difference": -0.19, "mean_absolute_difference_as_percent_of_the_mean_size": 1.4, "mean_absolute_difference_in_changes_between_members_as_percent_of_their_mean_size": 9.5}, "CCSD(T) against ωB97M-V": {"on_each_member's_sign": {"agree": 3, "disagree": 0}, "on_each_pair's_order": {"agree": 3, "disagree": 0}, "mean_difference": -0.137, "mean_absolute_difference_as_percent_of_the_mean_size": 1.0, "mean_absolute_difference_in_changes_between_members_as_percent_of_their_mean_size": 10.3}}}, {"quantity": "the threshold at 0 K of dissociative attachment, with the electron on what remains, in eV", "methods_and_checks": ["A threshold is the least energy that an electron has to bring for the parts at rest, with no barrier or resonance calculated, and a negative one means that the step gives out energy. Single points in PySCF, in a triple-zeta basis with diffuse functions (quadruple zeta for CCSD(T)), on ωB97X-D3(BJ) structures, with a shared spin–orbit shift and, unless the value is vertical, zero-point energy. A member may never have been made. Each ion has the lowest form that any start reached. Other isomers weren't searched for, and may lie lower. Thresholds of attachment aren't checked against measurements."], "members": [{"member": "e⁻ + SH → S⁻ + H", "ωB97M-V": 1.55, "PBE0-D3(BJ)": 1.53, "r²SCAN-D4": 1.55, "B2GP-PLYP-D3(BJ)": 1.53, "CCSD(T)": 1.56}, {"member": "e⁻ + S(O)H → SO⁻ + H", "ωB97M-V": 1.38, "PBE0-D3(BJ)": 1.38, "r²SCAN-D4": 1.42, "B2GP-PLYP-D3(BJ)": 1.32, "CCSD(T)": 1.37}, {"member": "e⁻ + HSO2 → SO2⁻ + H", "ωB97M-V": -0.45, "PBE0-D3(BJ)": -0.36, "r²SCAN-D4": -0.28, "B2GP-PLYP-D3(BJ)": -0.46, "CCSD(T)": -0.42}], "agreement": {"margin": 0.05, "all methods": {"on_each_member's_sign": {"agree": 3, "disagree": 0}, "on_each_pair's_order": {"agree": 3, "disagree": 0}}, "PBE0-D3(BJ) against ωB97M-V": {"on_each_member's_sign": {"agree": 3, "disagree": 0}, "on_each_pair's_order": {"agree": 3, "disagree": 0}, "mean_difference": 0.0233, "mean_absolute_difference_as_percent_of_the_mean_size": 3.3, "mean_absolute_difference_in_changes_between_members_as_percent_of_their_mean_size": 5.5}, "r²SCAN-D4 against ωB97M-V": {"on_each_member's_sign": {"agree": 3, "disagree": 0}, "on_each_pair's_order": {"agree": 3, "disagree": 0}, "mean_difference": 0.07, "mean_absolute_difference_as_percent_of_the_mean_size": 6.2, "mean_absolute_difference_in_changes_between_members_as_percent_of_their_mean_size": 8.5}, "B2GP-PLYP-D3(BJ) against ωB97M-V": {"on_each_member's_sign": {"agree": 3, "disagree": 0}, "on_each_pair's_order": {"agree": 3, "disagree": 0}, "mean_difference": -0.03, "mean_absolute_difference_as_percent_of_the_mean_size": 2.7, "mean_absolute_difference_in_changes_between_members_as_percent_of_their_mean_size": 2.5}, "CCSD(T) against ωB97M-V": {"on_each_member's_sign": {"agree": 3, "disagree": 0}, "on_each_pair's_order": {"agree": 3, "disagree": 0}, "mean_difference": 0.01, "mean_absolute_difference_as_percent_of_the_mean_size": 1.5, "mean_absolute_difference_in_changes_between_members_as_percent_of_their_mean_size": 2.0}}}]}